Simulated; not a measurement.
{"formula": "Sc3O2Se2", "space_group": "C2/m", "property": "orbital make-up of the electronic states", "method": {"name": "r²SCAN, with Löwdin's projections of the states", "program": "our DFT code", "known_error": "In our tests on 61 crystals, our DFT code and VASP agreed within 0.05 eV on a centre and 1 point on a share nine times in ten, but another choice of orbitals often changes a share by 10 to 60% of itself, and typically moves a centre by 0.1 eV, or by 0.3 for an early metal's d and 0.7 for a metal's p."}, "notes": ["Our DFT code projects the states on free atoms' orbitals, made orthogonal by Löwdin's method, and our own script averages over energy, so counts and shares are approximate.", "A shell's centre is the mean energy of the middle 80% of its filled states, over all its element's atoms, and its marks are the means around their 10% and 90% points. Its count includes its share of the bonds, so a formally empty shell has one too.", "What a shell has below the lowest energy that is counted, as in the 2s bands of N, O and F, is left out, so its count can be short.", "Energies are from the Fermi level, and states are counted down to −12 eV. A shell may have gaps between its marks, so its centre is a mean and needn't be a level. Weight in a distant band can pull a mark far out, and the centre too.", "Densities of states are of both spins, and are converged to about 5%, except beside narrow peaks and in dips. Those at the Fermi level are averaged over about 0.1 eV, so beside a steep edge they take in its tail.", "The rest of the states lies in shells that aren't named, such as most elements' outer s, or in no orbital, as between the atoms. Most metals' empty p shells aren't projected on, so their neighbours' counts and shares take in part of that weight.", "The d shell of Sc is wide enough to take in part of the neighbours' states, so its weight in the filled states and at the Fermi level can be too high.", "These states are calculated without spin–orbit coupling, which would split Se 4p."], "structure": {"cell": {"a": 12.244, "b": 3.585, "c": 6.037, "beta": 115.36}, "sites": [["Sc", "2a", 0, 0, 0], ["Sc", "4i", 0.2424, 0, 0.709], ["O", "4i", 0.1716, 0, 0.3258], ["Se", "4i", 0.4027, 0, 0.1961]], "relaxed_in": "r²SCAN", "starting_structure": "a calculated one from the Alexandria database"}, "values": {"filled_shells": {"Sc 3d": {"electrons_per_atom": 1.5, "centre_eV": -4.61, "lower_mark_eV": -6.9, "upper_mark_eV": -0.2}, "O 2p": {"electrons_per_atom": 5.0, "centre_eV": -6.22, "lower_mark_eV": -7.2, "upper_mark_eV": -4.7}, "Se 4p": {"electrons_per_atom": 4.8, "centre_eV": -4.52, "lower_mark_eV": -6.4, "upper_mark_eV": -3.1}}, "states_at_the_fermi_level_per_eV_per_atom": 0.49, "mean_states_per_eV_per_atom_in_ranges_from_the_fermi_level": {"−1.5 to 0 eV": 0.095, "−0.3 to 0 eV": 0.39, "0 to 0.3 eV": 0.47, "0 to 1.5 eV": 0.83}, "shares_at_the_fermi_level_percent": {"Sc 3d": 85, "Se 4p": 5, "O 2p": 4, "the rest": 5}, "states_at_the_fermi_level_per_eV_per_atom_of_its_element": {"Sc 3d": 0.98, "O 2p": 0.075, "Se 4p": 0.084}}, "ground_state": {"method": "r²SCAN", "program": "our DFT code", "energy_above_hull_meV_per_atom": 78, "magnetic_order": "none"}, "notes_on_the_results": {"notes": ["Within 1.5 eV of the Fermi level the density of states, per eV and atom and averaged over about 0.1 eV, is highest (1.45) at +1.40 eV. Unaveraged, it is under 0.002, as in a gap or a very light band, from about −2.37 to −0.52 eV."]}, "run_times": {"this_property": ["Our DFT code, r²SCAN single point with density of states (7 atoms, 700 k-points, 4,332-point k-mesh for the density of states): 33 s on 16 vCPUs (AMD EPYC)."]}}